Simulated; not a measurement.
{"formula": "Tb2S3", "space_group": "Pnma", "property": "point defect", "of": {"defect": "O on S's site", "site": ["S", "4c", 0.2724, 0.25, 0.1961]}, "method": {"name": "r²SCAN supercell at one k-point, searched from several starting structures in PBEsol, corrected for its size, and set against HSE06's band edges", "program": "VASP 6.6.1, with our DFT code for the band edges and the permittivity, and pydefect 0.10.1 for the correction"}, "notes": ["Aligned by the mean electrostatic potential, HSE06's valence-band top lies 0.35 eV below r²SCAN's, and its conduction-band bottom 0.08 eV above r²SCAN's, whose gap is 0.90 eV with the supercell's settings. The 4f electrons of Tb are held in the core, so any band edge, level or trapping that they would bring is left out. Unless it is said below, a deep level stays put while those edges move, so its depth changes by that edge's shift.", "The competing phases have Tb only as trivalent, so a real phase with another valence could raise the defect's least cost.", "O₂ is taken as no richer than at 1000 K and 1 bar, and all else is at 0 K.", "An electron that might trap itself beside it wasn't sought. Only the nearest neighbours are listed, so longer bonds may be left out.", "The remaining notes are on the crystal's structure and ground state.", "Tb is calculated as trivalent, with its 4f electrons held in the core, so their moment and levels are left out. Its PAW file is pslibrary's, regenerated with an added f projector that was set by agreement with VASP."], "values": {"host_band_gap_eV": 1.32, "stable_charges": [0], "transition_levels": [], "formation_energy_with_fermi_level_at_valence_band_top_eV": {"+2": 1.41, "0": 1.25}, "formation_energy_with_fermi_level_in_mid_gap_eV": 1.25, "growth_for_these_energies": {"favours_the_defect": "most", "chemical_potentials_from_elements_at_0_K_eV": {"O": -2.86, "S": -0.04}, "in_equilibrium_with": ["solid Tb₂O₂S from the Materials Project"]}}, "structure": {"cell": {"a": 10.676, "b": 3.886, "c": 10.503}, "sites": [["Tb", "4c", 0.01, 0.25, 0.1866], ["Tb", "4c", 0.1919, 0.25, 0.504], ["S", "4c", 0.1193, 0.25, 0.9444], ["S", "4c", 0.2724, 0.25, 0.1961], ["S", "4c", 0.454, 0.25, 0.8731]], "relaxed_in": "r²SCAN", "starting_structure": "a calculated one from the Materials Project"}, "ground_state": {"method": "r²SCAN", "program": "our DFT code", "energy_above_hull_meV_per_atom": 0, "magnetic_order_without_4f_moments": "none"}, "notes_on_the_results": {"notes": ["Charges from +2 to −2 were calculated, in a supercell of 60 atoms whose images lie 10.5 Å apart. There, at one mean-value k-point, away from Γ, VASP relaxed 19 defect structures with PBEsol, and then, with r²SCAN, the best at each charge that the defect held. A relaxation stops, often at its first step in the second functional, once it is predicted to gain under 4 meV more in the first or 8 meV in the second, and that gain is counted. One that runs out of steps may have up to 50 meV left. The size correction (after Kumagai and Oba) uses a static permittivity of 16.9 to 18.4 by axis. Of three sites it is on the one that is lowest at a charge of 0, by 0.01 and 0.42 eV in PBEsol. Its other charges were started only there, and on another site its levels may differ.", "The defect is neutral at every Fermi level, with no level in the gap. No positive state was found to be stable in the gap (though the crossing (+2/0) lies only 0.08 eV inside the valence band).", "At a charge of 0, it has 3 Tb at 2.22 Å and 1 S at 3.03 Å, where S had 5 Tb at 2.80 to 3.35 Å and 1 S at 3.11 Å (of which 2 Tb are now 3.81 to 4.19 Å away), and lies 0.8 Å off the site.", "At a charge of +2 it or the atoms near it can rearrange, but the best such structure that was found misses being stable by 0.16 eV where it comes nearest: it has 1 S at 1.75 Å and 3 Tb at 2.32 to 2.63 Å, where S had 5 Tb at 2.80 to 3.35 Å and 1 S at 3.11 Å (of which 2 Tb are now 4.28 to 4.51 Å away), and lies 1.4 Å off the site.", "The remaining notes are on the crystal's structure and ground state.", "At its size, the gap in r²SCAN is typically 20 to 40% too narrow, by our tests, and can be under half the real one."], "on_the_method": {"known_error": "This sort of defect wasn't checked systematically, but donors' levels deeper than 0.1 eV were 0.4 eV from measured ones on average, and anion vacancies' 0.6 eV; formation energies were 0.5 eV off for Schottky and Frenkel pairs, nearly all in halides, and a like calculation of neutral oxygen vacancies was 0.8 eV off."}}, "run_times": {"this_property": ["Our DFT code, r²SCAN single point (20 atoms, 24 k-points): 10 s on 4 vCPUs (AMD EPYC).", "Our DFT code, HSE06 single point (20 atoms, 32 k-points): 84 s on 32 vCPUs (AMD EPYC).", "Our DFT code, r²SCAN single point with band energies (20 atoms, 48 k-points, bands at 4 k-points): 20 s on 4 vCPUs (AMD EPYC).", "Our DFT code, r²SCAN DFPT Γ-point phonons, permittivity and Born charges with their ground state (20 atoms, 72 k-points, 432-point k-mesh for the field's response in a reduced basis): 13 min on 16 vCPUs (AMD EPYC).", "pydefect, finite-size charge corrections, 14 runs: 2 to 4 s each on 4 vCPUs (AMD EPYC), summing to 42 s.", "Its runs, timed or not, include those on the perfect crystal, and any on an element, but not those behind its hull of competing phases."]}}